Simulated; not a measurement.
{"formula": "CsKReS4", "space_group": "P2_1/m", "property": "orbital make-up of the electronic states", "method": {"name": "r²SCAN+rVV10, with Löwdin's projections of the states", "program": "our DFT code", "known_error": "In our tests on 61 crystals, our DFT code and VASP agreed within 0.05 eV on a centre and 1 point on a share nine times in ten, but another choice of orbitals often changes a share by 10 to 60% of itself, and typically moves a centre by 0.1 eV, or by 0.3 for an early metal's d and 0.7 for a metal's p."}, "notes": ["Our DFT code projects the states on free atoms' orbitals, made orthogonal by Löwdin's method, and our own script averages over energy, so counts and shares are approximate.", "A shell's centre is the mean energy of the middle 80% of its filled states, over all its element's atoms, and its marks are the means around their 10% and 90% points. Its count includes its share of the bonds, so a formally empty shell has one too.", "Energies are from the Fermi level, and states are counted down to −12 eV, or −17 for Cs 5p, K 3p and S 3p. A shell may have gaps between its marks, so its centre is a mean and needn't be a level. Weight in a distant band can pull a mark far out, and the centre too.", "Densities of states are of both spins, and are converged to about 5%, except beside narrow peaks and in dips. Those at the Fermi level are averaged over about 0.1 eV, so beside a steep edge they take in its tail.", "The empty d shells of Cs and K aren't projected on, though those of Ca, Sr and Ba are. So the other atoms' figures take in part of that weight, and can read up to about a fifth higher than they would beside one of those three.", "The rest of the states lies in shells that aren't named, such as most elements' outer s, or in no orbital, as between the atoms. Most metals' empty p shells aren't projected on, so their neighbours' counts and shares take in part of that weight.", "These states are calculated without spin–orbit coupling, which would split Cs 5p and Re 5d.", "The remaining notes are on the crystal's structure and ground state.", "The magnetic orders were compared without spin–orbit coupling, which is strong on Re, and can change which is lowest.", "r²SCAN+rVV10 can give a metal moments that are too large, or that the real one lacks, and can choose the wrong order."], "caution": "The crystal's structure or ground state is in some doubt; see the notes after the results.", "structure": {"cell": {"a": 6.438, "b": 6.889, "c": 9.738, "beta": 107.21}, "sites": [["Cs", "2e", 0.2308, 0.25, 0.1099], ["K", "2e", 0.8012, 0.25, 0.5096], ["Re", "2e", 0.3787, 0.25, 0.7191], ["S", "2e", 0.2952, 0.25, 0.4839], ["S", "2e", 0.7288, 0.25, 0.8166], ["S", "4f", 0.2369, 0.5049, 0.786]], "relaxed_in": "r²SCAN+rVV10", "starting_structure": "a calculated one from the Alexandria database"}, "values": {"filled_shells": {"Cs 5p": {"electrons_per_atom": 6.0, "centre_eV": -8.88, "lower_mark_eV": -9.0, "upper_mark_eV": -8.5}, "K 3p": {"electrons_per_atom": 6.0, "centre_eV": -14.25, "lower_mark_eV": -14.5, "upper_mark_eV": -13.7}, "Re 5d": {"electrons_per_atom": 5.1, "centre_eV": -4.84, "lower_mark_eV": -5.3, "upper_mark_eV": -2.4}, "S 3p": {"electrons_per_atom": 4.6, "centre_eV": -3.52, "lower_mark_eV": -5.2, "upper_mark_eV": -1.9}}, "states_at_the_fermi_level_per_eV_per_atom": 0.43, "mean_states_per_eV_per_atom_in_ranges_from_the_fermi_level": {"−1.5 to 0 eV": 0.095, "−0.3 to 0 eV": 0.47, "0 to 0.3 eV": 0.38, "0 to 1.5 eV": 0.46}, "shares_at_the_fermi_level_percent": {"S 3p": 50, "Re 5d": 43, "the rest": 7}, "states_at_the_fermi_level_per_eV_per_atom_of_its_element": {"Re 5d": 1.29, "S 3p": 0.38}}, "ground_state": {"method": "r²SCAN+rVV10", "program": "our DFT code", "energy_above_hull_meV_per_atom": 17, "magnetic_order": "ferromagnetic", "kind_of_order_is_decided_in_this_method": false}, "notes_on_the_results": {"notes": ["Within 1.5 eV of the Fermi level the density of states, per eV and atom and averaged over about 0.1 eV, is highest (0.93) at the upper end of that range. Unaveraged, it is under 0.002, as in a gap or a very light band, from about −1.56 to −0.31 eV.", "The remaining notes are on the crystal's structure and ground state.", "The magnetic order is undecided, since the lowest states are too close to rank with confidence."]}, "run_times": {"this_property": ["Our DFT code, r²SCAN+rVV10 single point with density of states (14 atoms, 120 k-points, 770-point k-mesh for the density of states, spin-polarised): 70 s on 16 vCPUs (AMD EPYC)."]}}